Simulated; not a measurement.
{"subject": "Diffusion of F as an interstitial, at charge 0, along the Σ3 (112)[1-10] symmetric tilt boundary of Si (diamond)", "series": ["Interstitials diffusing along the Σ3 (112)[1-10] symmetric tilt boundary of Si (diamond), in which the moving element or its charge changes", "Diffusion of F as an interstitial, at charge 0, along grain boundaries of Si (diamond), in which the boundary changes"], "method": "Plane-wave PAW r²SCAN, at a cutoff of 570 eV, with no spin–orbit coupling, zero-point energy, tunnelling or entropy. The periodic cell has 224 sites and one defect, 10.2 Å from its images. Its size is fixed, as are the atoms at its second boundary, 15.9 Å away. The perfect crystal's cell has 216 sites, and meshes that are about as dense. A learned potential proposed the defect's forms and the hops between them, some of several atoms at once, within about 4.5 Å of the boundary. An optimiser of ours then relaxed on r²SCAN's forces the forms that might be lowest, and the forms and saddles of the lowest routes, aiming at 0.03 eV/Å, on 3 k-points and with a Gaussian smearing of 0.01 eV. For some lesser hop it found only a path that stays under the route's top, and no saddle. Hops in which atoms pass from site to site in a ring round the cell were left out. Each relaxed hop was traced from end to end, in steps that move no atom by more than about 0.7 Å, so a short one may have no points but its ends and its top. No frequencies were calculated. Each energy is a single point on 3 k-points, with a search for lower electronic states, extrapolated from a smearing of 0.01 eV. In the hybrids that search is the program's lighter one. The other methods are such single points on r²SCAN's deciding structures, on 3 k-points, scaled to their own volume of Si: HSE06 (510 eV, lengths × 0.999), DD-PBE0 (510 eV, lengths × 1.0024) and PBEsol (510 eV, lengths × 0.9978). Lengths, charges and moments are r²SCAN's. DD-PBE0 is a dielectric-dependent hybrid, whose share of exact exchange, 0.085, is one over r²SCAN's electronic permittivity of the host. Levels are means over the k-points, counted from the perfect crystal's valence edge. One with little share near the defect is the host's. A route is a chain of hops that carries F on without end, at least partly along the named direction, and its migration barrier is its highest point over that defect's lowest form. Each migration barrier counts from the lowest state in its own cell, so where the boundary binds the mover it can have a higher one than the crystal and still carry more.", "known_errors": "In random cases with a gap, a second search, twice as hard and on another potential, changed the easiest direction's value by 0.14 eV on average (10% of the mean value), and by over 0.1 eV in 2 of 12, and the other direction's by 0.05 eV on average (3% of the mean value), and by over 0.1 eV in 1 of 10. In tests, mostly of metals' grain boundaries, a new search in a cell of about twice the area changed the easiest direction's value by 0.15 eV on average (8% of the mean value), and by over 0.1 eV in 7 of 12, and the other direction's by 0.13 eV on average (6% of the mean value), and by over 0.1 eV in 3 of 11. One ordered boundary or interface at 0 K isn't a real one, which is more disordered and has many routes.", "lab_check": "Too few measurements could be compared to pass or fail our migration barriers in semiconductors. The mean error of r²SCAN was 1.39 eV for 5 activation energies of guests in polycrystalline Si, two of them of one guest (51% of their size, with 4 of ours too low). A dopant's measured one includes the cost of forming the defect that carries it, which a migration barrier doesn't. Counted instead from the dopant on its site, as we did only afterwards, As's two values are 30 and 33% too low.", "clean_boundary": {"method": "r²SCAN", "crystal": "diamond", "sigma": 3, "disorientation_deg": 60.0, "energy_J_m2": 0.426, "excess_volume_A": 0.39, "work_of_separation_J_m2": 2.94, "roomiest_hole_radius_A": 3.09, "roomiest_hole_radius_in_the_bulk_A": 2.36, "repeat_in_coincidence_cells": 2, "found_by": "A search of 14,208 trials on interatomic potentials, ranked by the learned PET-MAD, varied the grains' slide, the boundary's number of atoms and its repeat, at the crystal's composition. r²SCAN relaxed the lowest candidates, and this is the lowest of those that ended soundly, or the simplest that ties with it.", "potential's_drop_across_each_grain_of_this_cell_V": 0.13}, "gap_of_the_perfect_crystal_eV": {"r²SCAN": 0.77, "HSE06": 1.14, "DD-PBE0": 0.99, "PBEsol": 0.47}, "doubts": ["Some of these results are doubtful; see the notes after them."], "in_the_perfect_crystal": [{"defect": "F as an interstitial", "searched": {"PET-MAD": {"starts": 51, "forms": 2, "paths": 10}, "r²SCAN": {"forms": 2, "paths": 2, "further_tops_looked_at": 6}}, "forms": [{"form": "A", "F": {"neighbours_A": {"Si": [1.75, 1.75]}, "next_atom_beyond_those_A": 3.09, "Voronoi_volume_A3": 20.2, "moment_muB": 0.0}, "levels": {"r²SCAN": {"highest_filled": {"eV": 0.97, "share_near_the_defect": 0.04}, "lowest_empty": {"eV": 0.97, "share_near_the_defect": 0.03}, "cell_moment_muB": 0.33}, "HSE06": {"highest_filled": {"eV": 1.26, "share_near_the_defect": 0.16}, "lowest_empty": {"eV": 1.33, "share_near_the_defect": 0.04}, "cell_moment_muB": 0.5}}, "over_the_lowest_form_eV": {"r²SCAN": 0.0}}, {"form": "B", "F": {"neighbours_A": {"Si": [1.92]}, "next_atom_beyond_those_A": 2.47, "Voronoi_volume_A3": 14.6, "Bader_charge_e": -0.9, "moment_muB": 0.0}, "levels": {"r²SCAN": {"highest_filled": {"eV": -0.11, "share_near_the_defect": 0.09}, "lowest_empty": {"eV": 0.99, "share_near_the_defect": 0.03}}}, "over_the_lowest_form_eV": {"r²SCAN": 0.34}}], "main_hops": [{"hop": 1, "between_forms": ["B", "B"], "atoms_that_move_A": [["F", 0.39]], "F_at_the_top": {"neighbours_A": {"Si": [2.11, 2.4, 2.41, 2.41, 2.71, 2.71, 2.71, 2.82, 2.82, 2.82]}, "next_atom_beyond_those_A": 4.47, "Voronoi_volume_A3": 14.7, "Bader_charge_e": -0.87, "moment_muB": 0.0}, "levels": {"r²SCAN": {"highest_filled": {"eV": -0.12, "share_near_the_defect": 0.07}, "lowest_empty": {"eV": 0.99, "share_near_the_defect": 0.03}}}, "top_over_its_two_ends_eV": {"r²SCAN": [0.0, 0.0]}, "top_over_the_lowest_form_eV": {"r²SCAN": 0.34}}, {"hop": 2, "between_forms": ["A", "B"], "atoms_that_move_A": [["F", 2.03]], "F_at_the_top": {"neighbours_A": {"Si": [1.74]}, "next_atom_beyond_those_A": 2.28, "Voronoi_volume_A3": 15.8, "Bader_charge_e": -0.95, "moment_muB": 0.09}, "levels": {"r²SCAN": {"highest_filled": {"eV": -0.01, "share_near_the_defect": 0.43}, "lowest_empty": {"eV": 0.67, "share_near_the_defect": 0.58}, "cell_moment_muB": 1.0}, "HSE06": {"highest_filled": {"eV": 0.04, "share_near_the_defect": 0.47}, "lowest_empty": {"eV": 1.01, "share_near_the_defect": 0.6}, "cell_moment_muB": 1.0}}, "top_over_its_two_ends_eV": {"r²SCAN": [0.77, 0.43]}, "top_over_the_lowest_form_eV": {"r²SCAN": 0.77}}], "lowest_route_in_any_direction": {"hops_in_a_repeat": 3, "repeat_A": 3.85, "highest_hop": 2, "migration_barrier_eV": {"r²SCAN": 0.77, "HSE06": 0.77, "DD-PBE0": 0.72, "PBEsol": 0.81}}}], "at_the_boundary": [{"defect": "F as an interstitial", "searched": {"PET-MAD": {"starts": 242, "forms": 134, "paths": 657}, "r²SCAN": {"forms": 35, "paths": 25, "further_tops_looked_at": 60}}, "forms": [{"form": "A", "F": {"height_A": 1.98, "neighbours_A": {"Si": [1.65]}, "next_atom_beyond_those_A": 2.76, "Voronoi_volume_A3": 22.3, "moment_muB": 0.01}, "host_atoms_well_off_their_sites": 1, "levels": {"r²SCAN": {"highest_filled": {"eV": -0.35, "share_near_the_defect": 0.05}, "lowest_empty": {"eV": 0.55, "share_near_the_defect": 0.13}, "cell_moment_muB": 1.0}, "HSE06": {"highest_filled": {"eV": -0.33, "share_near_the_defect": 0.06}, "lowest_empty": {"eV": 0.91, "share_near_the_defect": 0.13}, "cell_moment_muB": 1.0}}, "over_the_lowest_form_eV": {"r²SCAN": 0.0}}, {"form": "B", "F": {"height_A": 1.96, "neighbours_A": {"Si": [1.65]}, "next_atom_beyond_those_A": 2.75, "Voronoi_volume_A3": 22.4, "moment_muB": 0.01}, "host_atoms_well_off_their_sites": 1, "levels": {"r²SCAN": {"highest_filled": {"eV": -0.36, "share_near_the_defect": 0.05}, "lowest_empty": {"eV": 0.55, "share_near_the_defect": 0.12}, "cell_moment_muB": 1.0}, "HSE06": {"highest_filled": {"eV": -0.34, "share_near_the_defect": 0.05}, "lowest_empty": {"eV": 0.91, "share_near_the_defect": 0.12}, "cell_moment_muB": 1.0}}, "over_the_lowest_form_eV": {"r²SCAN": 0.01}}, {"form": "C", "F": {"height_A": 1.51, "neighbours_A": {"Si": [1.65]}, "next_atom_beyond_those_A": 2.77, "Voronoi_volume_A3": 22.1, "moment_muB": 0.01}, "host_atoms_well_off_their_sites": 1, "levels": {"r²SCAN": {"highest_filled": {"eV": -0.32, "share_near_the_defect": 0.07}, "lowest_empty": {"eV": 0.56, "share_near_the_defect": 0.13}, "cell_moment_muB": 1.0}}, "over_the_lowest_form_eV": {"r²SCAN": 0.04}}, {"form": "D", "F": {"height_A": 0.73, "neighbours_A": {"Si": [1.68]}, "next_atom_beyond_those_A": 2.98, "Voronoi_volume_A3": 23.3, "moment_muB": 0.02}, "levels": {"r²SCAN": {"highest_filled": {"eV": -0.29, "share_near_the_defect": 0.12}, "lowest_empty": {"eV": 0.4, "share_near_the_defect": 0.23}, "cell_moment_muB": 1.0}}, "over_the_lowest_form_eV": {"r²SCAN": 0.09}}, {"form": "E", "F": {"height_A": 2.62, "neighbours_A": {"Si": [1.7]}, "next_atom_beyond_those_A": 2.83, "Voronoi_volume_A3": 21.3, "moment_muB": 0.02}, "levels": {"r²SCAN": {"highest_filled": {"eV": -0.34, "share_near_the_defect": 0.08}, "lowest_empty": {"eV": 0.17, "share_near_the_defect": 0.23}, "cell_moment_muB": 1.0}}, "over_the_lowest_form_eV": {"r²SCAN": 0.41}}, {"form": "F", "F": {"height_A": 0.04, "neighbours_A": {"Si": [1.73]}, "next_atom_beyond_those_A": 2.65, "Voronoi_volume_A3": 16.4, "moment_muB": 0.03}, "levels": {"r²SCAN": {"highest_filled": {"eV": -0.34, "share_near_the_defect": 0.07}, "lowest_empty": {"eV": 0.02, "share_near_the_defect": 0.25}, "cell_moment_muB": 1.0}}, "over_the_lowest_form_eV": {"r²SCAN": 0.77}}, {"form": "G", "F": {"height_A": 0.26, "neighbours_A": {"Si": [1.73]}, "next_atom_beyond_those_A": 2.68, "Voronoi_volume_A3": 16.1, "moment_muB": 0.02}, "levels": {"r²SCAN": {"highest_filled": {"eV": -0.34, "share_near_the_defect": 0.12}, "lowest_empty": {"eV": 0.19, "share_near_the_defect": 0.27}, "cell_moment_muB": 1.0}}, "over_the_lowest_form_eV": {"r²SCAN": 0.85}}, {"form": "H", "F": {"height_A": 1.22, "neighbours_A": {"Si": [1.75, 1.89]}, "next_atom_beyond_those_A": 3.0, "Voronoi_volume_A3": 25.2, "moment_muB": -0.04}, "levels": {"r²SCAN": {"highest_filled": {"eV": 0.77, "share_near_the_defect": 0.33}, "lowest_empty": {"eV": 1.03, "share_near_the_defect": 0.13}, "cell_moment_muB": -1.0}}, "over_the_lowest_form_eV": {"r²SCAN": 0.91}}, {"form": "I", "F": {"height_A": 1.39, "neighbours_A": {"Si": [1.75, 1.88]}, "next_atom_beyond_those_A": 3.04, "Voronoi_volume_A3": 24.2, "moment_muB": 0.03}, "levels": {"r²SCAN": {"highest_filled": {"eV": 0.7, "share_near_the_defect": 0.38}, "lowest_empty": {"eV": 0.99, "share_near_the_defect": 0.22}, "cell_moment_muB": 1.0}}, "over_the_lowest_form_eV": {"r²SCAN": 0.92}}, {"form": "J", "F": {"height_A": 2.22, "neighbours_A": {"Si": [1.77]}, "next_atom_beyond_those_A": 2.62, "Voronoi_volume_A3": 17.6, "moment_muB": -0.0}, "levels": {"r²SCAN": {"highest_filled": {"eV": -0.26, "share_near_the_defect": 0.25}, "lowest_empty": {"eV": 1.1, "share_near_the_defect": 0.01}, "cell_moment_muB": -0.08}}, "over_the_lowest_form_eV": {"r²SCAN": 0.93}}, {"form": "K", "F": {"height_A": 1.64, "neighbours_A": {"Si": [1.71]}, "next_atom_beyond_those_A": 2.6, "Voronoi_volume_A3": 17.8, "moment_muB": 0.02}, "levels": {"r²SCAN": {"highest_filled": {"eV": -0.32, "share_near_the_defect": 0.14}, "lowest_empty": {"eV": 0.23, "share_near_the_defect": 0.26}, "cell_moment_muB": 1.0}}, "over_the_lowest_form_eV": {"r²SCAN": 0.93}}, {"form": "L", "F": {"height_A": 2.22, "neighbours_A": {"Si": [1.77]}, "next_atom_beyond_those_A": 2.59, "Voronoi_volume_A3": 17.5, "moment_muB": 0.0}, "levels": {"r²SCAN": {"highest_filled": {"eV": -0.31, "share_near_the_defect": 0.16}, "lowest_empty": {"eV": 1.1, "share_near_the_defect": 0.01}, "cell_moment_muB": 0.15}}, "over_the_lowest_form_eV": {"r²SCAN": 0.95}}, {"form": "M", "F": {"height_A": 0.36, "neighbours_A": {"Si": [1.65]}, "next_atom_beyond_those_A": 2.34, "Voronoi_volume_A3": 20.2, "moment_muB": 0.03}, "host_atoms_well_off_their_sites": 1, "levels": {"r²SCAN": {"highest_filled": {"eV": 0.13, "share_near_the_defect": 0.5}, "lowest_empty": {"eV": 0.95, "share_near_the_defect": 0.31}, "cell_moment_muB": 1.0}}, "over_the_lowest_form_eV": {"r²SCAN": 0.95}}, {"form": "N", "F": {"height_A": 1.52, "neighbours_A": {"Si": [1.77]}, "next_atom_beyond_those_A": 2.67, "Voronoi_volume_A3": 18.4, "moment_muB": -0.0}, "levels": {"r²SCAN": {"highest_filled": {"eV": -0.25, "share_near_the_defect": 0.2}, "lowest_empty": {"eV": 1.1, "share_near_the_defect": 0.02}, "cell_moment_muB": -0.25}}, "over_the_lowest_form_eV": {"r²SCAN": 0.97}}], "main_hops": [{"hop": 1, "between_forms": ["B", "E"], "atoms_that_move_A": [["F", 1.39], ["Si", 0.89]], "F_at_the_top": {"height_A": 2.32, "neighbours_A": {"Si": [2.52, 2.56, 2.82, 2.82, 3.02, 3.08, 3.1]}, "next_atom_beyond_those_A": 3.24, "Voronoi_volume_A3": 23.1, "moment_muB": 0.0}, "levels": {"r²SCAN": {"highest_filled": {"eV": -0.34, "share_near_the_defect": 0.09}, "lowest_empty": {"eV": 1.1, "share_near_the_defect": 0.02}, "cell_moment_muB": 0.19}}, "top_over_its_two_ends_eV": {"r²SCAN": [0.84, 0.44]}, "top_over_the_lowest_form_eV": {"r²SCAN": 0.85}}, {"hop": 2, "between_forms": ["J", "L"], "atoms_that_move_A": [["F", 0.97]], "F_at_the_top": {"height_A": 2.36, "neighbours_A": {"Si": [2.28, 2.34, 2.35]}, "next_atom_beyond_those_A": 2.8, "Voronoi_volume_A3": 17.5, "moment_muB": 0.0}, "levels": {"r²SCAN": {"highest_filled": {"eV": -0.31, "share_near_the_defect": 0.18}, "lowest_empty": {"eV": 1.1, "share_near_the_defect": 0.02}, "cell_moment_muB": 0.19}, "HSE06": {"highest_filled": {"eV": -0.29, "share_near_the_defect": 0.17}, "lowest_empty": {"eV": 1.47, "share_near_the_defect": 0.02}, "cell_moment_muB": 0.33}}, "top": "A saddle that converged only to 0.18 eV/Å.", "top_over_its_two_ends_eV": {"r²SCAN": [0.17, 0.15]}, "top_over_the_lowest_form_eV": {"r²SCAN": 1.1}}, {"hop": 3, "between_forms": ["H", "L"], "atoms_that_move_A": [["F", 2.29]], "F_at_the_top": {"height_A": 1.83, "neighbours_A": {"Si": [1.74]}, "next_atom_beyond_those_A": 2.34, "Voronoi_volume_A3": 19.9, "moment_muB": 0.08}, "levels": {"r²SCAN": {"highest_filled": {"eV": -0.3, "share_near_the_defect": 0.3}, "lowest_empty": {"eV": 0.14, "share_near_the_defect": 0.55}, "cell_moment_muB": 1.0}, "HSE06": {"highest_filled": {"eV": -0.29, "share_near_the_defect": 0.3}, "lowest_empty": {"eV": 0.45, "share_near_the_defect": 0.58}, "cell_moment_muB": 1.0}}, "top_over_its_two_ends_eV": {"r²SCAN": [0.25, 0.21]}, "top_over_the_lowest_form_eV": {"r²SCAN": 1.16}}, {"hop": 4, "between_forms": ["K", "N"], "atoms_that_move_A": [["Si", 0.62]], "Si_at_the_top": {"height_A": 0.94, "neighbours_A": {"F": [2.19], "Si": [2.35, 2.36, 2.38, 2.45]}, "next_atom_beyond_those_A": 3.47, "Voronoi_volume_A3": 17.2, "moment_muB": 0.0}, "levels": {"r²SCAN": {"highest_filled": {"eV": -0.28, "share_near_the_defect": 0.26}, "lowest_empty": {"eV": 1.1, "share_near_the_defect": 0.02}}}, "top_over_its_two_ends_eV": {"r²SCAN": [0.26, 0.22]}, "top_over_the_lowest_form_eV": {"r²SCAN": 1.19}}, {"hop": 5, "between_forms": ["F", "I"], "atoms_that_move_A": [["F", 2.41], ["Si", 0.8]], "F_at_the_top": {"height_A": 0.62, "neighbours_A": {"Si": [1.66]}, "next_atom_beyond_those_A": 2.37, "Voronoi_volume_A3": 19.9, "moment_muB": 0.05}, "levels": {"r²SCAN": {"highest_filled": {"eV": 0.19, "share_near_the_defect": 0.59}, "lowest_empty": {"eV": 0.9, "share_near_the_defect": 0.42}, "cell_moment_muB": 1.0}}, "top_over_its_two_ends_eV": {"r²SCAN": [0.63, 0.47]}, "top_over_the_lowest_form_eV": {"r²SCAN": 1.39}}, {"hop": 6, "between_forms": ["M", "K"], "atoms_that_move_A": [["F", 2.2], ["Si", 1.04]], "F_at_the_top": {"height_A": 1.23, "neighbours_A": {"Si": [1.69]}, "next_atom_beyond_those_A": 2.59, "Voronoi_volume_A3": 18.0, "moment_muB": 0.05}, "levels": {"r²SCAN": {"highest_filled": {"eV": -0.04, "share_near_the_defect": 0.56}, "lowest_empty": {"eV": 0.68, "share_near_the_defect": 0.58}, "cell_moment_muB": 1.0}, "HSE06": {"highest_filled": {"eV": 0.04, "share_near_the_defect": 0.57}, "lowest_empty": {"eV": 1.04, "share_near_the_defect": 0.59}, "cell_moment_muB": 1.0}}, "top_over_its_two_ends_eV": {"r²SCAN": [0.61, 0.63]}, "top_over_the_lowest_form_eV": {"r²SCAN": 1.56}}, {"hop": 7, "between_forms": ["M", "G"], "atoms_that_move_A": [["F", 2.81], ["Si", 1.26]], "F_at_the_top": {"height_A": 0.35, "neighbours_A": {"Si": [1.68]}, "next_atom_beyond_those_A": 2.55, "Voronoi_volume_A3": 17.2, "moment_muB": 0.05}, "levels": {"r²SCAN": {"highest_filled": {"eV": 0.02, "share_near_the_defect": 0.62}, "lowest_empty": {"eV": 0.86, "share_near_the_defect": 0.56}, "cell_moment_muB": 1.0}, "HSE06": {"highest_filled": {"eV": 0.11, "share_near_the_defect": 0.64}, "lowest_empty": {"eV": 1.23, "share_near_the_defect": 0.56}, "cell_moment_muB": 1.0}}, "top_over_its_two_ends_eV": {"r²SCAN": [0.65, 0.75]}, "top_over_the_lowest_form_eV": {"r²SCAN": 1.6}}], "lowest_route_along_[1-10]": {"hops_in_a_repeat": 5, "repeat_A": {"[1-10]": 7.7, "[11-1]": 0.0}, "highest_hop": 3, "migration_barrier_eV": {"r²SCAN": 1.16, "HSE06": 1.24, "DD-PBE0": 1.02, "PBEsol": 0.82}}, "lowest_route_along_[11-1]": {"hops_in_a_repeat": 11, "repeat_A": {"[1-10]": 3.85, "[11-1]": 9.43}, "highest_hop": 7, "migration_barrier_eV": {"r²SCAN": 1.6, "HSE06": 1.61, "DD-PBE0": 1.51, "PBEsol": 1.34}}}], "result": {"in the perfect crystal": {"migration_barrier_eV": {"r²SCAN": 0.77, "HSE06": 0.77, "DD-PBE0": 0.72, "PBEsol": 0.81}}, "along [1-10]": {"migration_barrier_eV": {"r²SCAN": 1.16, "HSE06": 1.24, "DD-PBE0": 1.02, "PBEsol": 0.82}}, "along [11-1]": {"migration_barrier_eV": {"r²SCAN": 1.6, "HSE06": 1.61, "DD-PBE0": 1.51, "PBEsol": 1.34}}, "segregation_energy_eV_negative_if_bound": {"r²SCAN": -1.27, "HSE06": -1.26, "DD-PBE0": -1.16, "PBEsol": -0.84}, "easiest_top_over_the_lowest_state_in_the_perfect_crystal_eV": {"r²SCAN": -0.11, "HSE06": -0.02, "DD-PBE0": -0.14, "PBEsol": -0.02}, "easiest_direction_less_the_perfect_crystal_eV": {"r²SCAN": 0.39, "HSE06": 0.47, "DD-PBE0": 0.3, "PBEsol": 0.01}, "agreement": "In r²SCAN, HSE06 and DD-PBE0 the migration barrier is higher along the boundary. In PBEsol the difference is within 0.05 eV of zero. They span 0.46 eV, or 98% of the largest.", "with_the_segregation_energy_counted": {"about": "That difference plus the segregation energy is the change in the activation energy of the flux that this defect carries, while it's dilute and in equilibrium with the perfect crystal. A strongly bound one soon fills its sites, and then gains less. Another defect may carry more.", "easiest_direction_less_the_perfect_crystal_eV": {"r²SCAN": -0.88, "HSE06": -0.79, "DD-PBE0": -0.86, "PBEsol": -0.83}, "agreement": "The methods agree on the sign. In r²SCAN, HSE06, DD-PBE0 and PBEsol that flux has a lower activation energy along the boundary. They span 0.09 eV, or 10% of the largest."}, "log10_rates": {"about": "The common logarithm of (kT/h) exp(−E/kT), per second, with that migration barrier as E. The prefactor is assumed, and entropies and correlation are left out, so it may be off by a few powers of ten. It's for a defect that is already there.", "at_400_C": {"easiest direction": {"r²SCAN": 4.5, "HSE06": 3.9, "DD-PBE0": 5.5, "PBEsol": 7.0, "spread": 3.1}, "perfect crystal": {"r²SCAN": 7.4, "HSE06": 7.4, "DD-PBE0": 7.8, "PBEsol": 7.1, "spread": 0.7}}, "at_1000_C": {"easiest direction": {"r²SCAN": 8.8, "HSE06": 8.5, "DD-PBE0": 9.4, "PBEsol": 10.2, "spread": 1.7}, "perfect crystal": {"r²SCAN": 10.4, "HSE06": 10.4, "DD-PBE0": 10.6, "PBEsol": 10.2, "spread": 0.4}}}}, "structures": {"of": "F as an interstitial, at the boundary, relaxed in r²SCAN", "cell_A": [[11.549, 9.4297, 0.0], [-3.8497, 9.4297, 0.0], [0.0, 0.0, 31.8957]], "boundary_at_z_A": 15.95, "symbols": "Si Si Si Si Si Si Si Si Si Si Si Si Si Si Si Si Si Si Si Si Si Si Si Si Si Si Si Si Si Si Si Si Si Si Si Si Si Si Si Si Si Si Si Si Si Si Si Si Si Si Si Si Si Si Si Si Si Si Si Si Si Si Si Si Si Si Si Si Si Si Si Si Si Si Si Si Si Si Si Si Si Si Si Si Si Si Si Si Si Si Si Si Si Si Si Si Si Si Si Si Si Si Si Si Si Si Si Si Si Si Si Si Si Si Si Si Si Si Si Si Si Si Si Si Si Si Si Si Si Si Si Si Si Si Si Si Si Si Si Si Si Si Si Si Si Si Si Si Si Si Si Si Si Si Si Si Si Si Si Si Si Si Si Si Si Si Si Si Si Si Si Si Si Si Si Si Si Si Si Si Si Si Si Si Si Si Si Si Si Si Si Si Si Si Si Si Si Si Si Si Si Si Si Si Si Si Si Si Si Si Si Si Si Si Si Si Si Si Si Si Si Si Si Si F", "lowest_form_A": [[4.71, 0.81, 0.08], [1.07, 0.82, 0.08], [6.74, 2.03, 0.44], [2.89, 2.27, 0.5], [4.88, 6.32, 1.68], [8.6, 6.32, 1.68], [5.51, 8.61, 1.72], [7.97, 8.61, 1.73], [6.74, 3.99, 31.01], [2.89, 4.15, 31.02], [4.86, 5.39, 31.42], [8.62, 5.39, 31.42], [8.56, 10.24, 0.08], [4.92, 10.25, 0.08], [10.59, 11.46, 0.44], [6.74, 11.7, 0.5], [8.73, 15.75, 1.68], [12.44, 15.75, 1.68], [9.36, 18.04, 1.72], [11.82, 18.04, 1.73], [10.59, 13.42, 31.01], [6.74, 13.58, 31.02], [8.71, 14.82, 31.42], [12.47, 14.82, 31.42], [6.74, 2.99, 2.67], [2.89, 3.18, 2.69], [2.89, 5.58, 2.73], [6.74, 5.37, 2.78], [0.99, 2.34, 3.81], [4.79, 2.34, 3.82], [4.89, 9.41, 3.86], [8.58, 9.41, 3.88], [10.59, 8.64, 4.9], [2.89, 6.28, 4.97], [6.74, 6.22, 4.99], [6.73, 8.59, 5.08], [8.67, 3.12, 6.02], [4.81, 3.12, 6.03], [8.67, 5.47, 6.09], [4.8, 5.47, 6.1], [6.74, 2.34, 7.12], [2.88, 2.33, 7.13], [10.6, 9.41, 7.17], [6.72, 9.39, 7.29], [8.69, 8.61, 8.32], [8.67, 6.26, 8.32], [4.8, 6.25, 8.32], [4.78, 8.6, 8.37], [6.74, 3.13, 9.33], [2.87, 3.13, 9.33], [6.74, 5.5, 9.44], [2.88, 5.5, 9.45], [4.81, 2.32, 10.36], [0.96, 2.28, 10.4], [8.7, 9.4, 10.54], [4.78, 9.38, 10.62], [6.75, 6.3, 11.67], [2.85, 6.32, 11.69], [6.79, 8.66, 11.7], [10.57, 8.64, 11.77], [4.8, 3.21, 12.49], [8.64, 3.05, 12.58], [4.8, 5.53, 12.72], [8.64, 5.4, 12.72], [2.96, 2.45, 13.72], [6.64, 2.44, 13.71], [3.55, 0.15, 13.92], [6.0, 0.15, 13.92], [4.81, 5.45, 15.07], [8.65, 5.29, 15.06], [6.68, 4.04, 15.47], [2.93, 4.04, 15.48], [6.85, 8.6, 16.08], [10.53, 8.61, 16.07], [4.8, 7.39, 16.43], [8.68, 7.17, 16.42], [6.67, 3.11, 17.62], [2.95, 3.12, 17.63], [6.03, 0.82, 17.67], [3.58, 0.82, 17.68], [4.81, 6.43, 18.64], [8.66, 6.26, 18.63], [8.66, 3.86, 18.68], [4.81, 4.05, 18.73], [10.56, 7.09, 19.76], [6.76, 7.1, 19.77], [6.66, 0.02, 19.81], [2.97, 0.02, 19.84], [0.96, 0.79, 20.86], [8.66, 3.16, 20.92], [4.82, 3.2, 20.95], [4.83, 0.83, 21.04], [2.88, 6.31, 21.98], [6.75, 6.32, 21.99], [2.88, 3.96, 22.04], [6.75, 3.96, 22.05], [4.81, 7.09, 23.08], [8.68, 7.1, 23.09], [0.94, 0.02, 23.12], [4.83, 0.03, 23.24], [2.87, 0.82, 24.25], [2.88, 3.17, 24.26], [6.74, 3.18, 24.28], [6.76, 0.83, 24.34], [4.8, 6.3, 25.28], [8.68, 6.3, 25.29], [4.8, 3.93, 25.4], [8.67, 3.94, 25.4], [6.74, 7.12, 26.31], [10.59, 7.16, 26.36], [2.87, 0.03, 26.45], [6.75, 0.06, 26.61], [4.78, 3.13, 27.64], [8.7, 3.13, 27.64], [4.74, 0.77, 27.7], [1.03, 0.77, 27.73], [6.74, 6.23, 28.44], [2.89, 6.42, 28.55], [6.74, 3.91, 28.66], [2.89, 4.06, 28.68], [8.59, 7.0, 29.67], [4.89, 7.0, 29.67], [7.97, 9.28, 29.87], [5.51, 9.28, 29.88], [10.58, 12.42, 2.67], [6.74, 12.61, 2.69], [6.74, 15.01, 2.74], [10.59, 14.8, 2.77], [4.84, 11.76, 3.81], [8.64, 11.76, 3.82], [8.74, 18.84, 3.86], [12.43, 18.84, 3.88], [14.44, 18.07, 4.89], [6.74, 15.71, 4.98], [10.58, 15.65, 4.99], [10.57, 18.02, 5.07], [12.51, 12.55, 6.02], [8.66, 12.54, 6.04], [12.52, 14.9, 6.09], [8.65, 14.9, 6.1], [10.6, 11.77, 7.13], [6.73, 11.75, 7.14], [14.45, 18.84, 7.15], [10.57, 18.83, 7.27], [12.53, 18.04, 8.29], [12.52, 15.7, 8.31], [8.66, 15.68, 8.33], [8.65, 18.03, 8.37], [10.6, 12.56, 9.34], [6.73, 12.55, 9.35], [10.6, 14.93, 9.44], [6.73, 14.92, 9.45], [8.67, 11.74, 10.37], [4.8, 11.71, 10.4], [12.52, 18.83, 10.49], [8.67, 18.8, 10.62], [10.61, 15.73, 11.69], [6.72, 15.71, 11.7], [10.65, 18.09, 11.75], [14.35, 18.11, 11.77], [8.68, 12.57, 12.52], [12.54, 12.48, 12.58], [8.67, 14.91, 12.72], [12.52, 14.83, 12.73], [6.78, 11.9, 13.72], [10.57, 11.88, 13.73], [6.56, 9.56, 13.92], [10.32, 9.57, 13.94], [8.67, 14.86, 15.07], [12.52, 14.73, 15.08], [10.56, 13.47, 15.49], [6.77, 13.48, 15.48], [10.69, 18.05, 16.04], [14.32, 18.05, 16.03], [8.69, 16.8, 16.42], [12.51, 16.6, 16.46], [10.53, 12.54, 17.63], [6.8, 12.54, 17.63], [9.9, 10.25, 17.68], [7.44, 10.25, 17.69], [8.68, 15.85, 18.64], [12.51, 15.68, 18.65], [12.52, 13.28, 18.69], [8.67, 13.48, 18.73], [14.41, 16.53, 19.77], [10.62, 16.52, 19.79], [10.52, 9.45, 19.82], [6.82, 9.45, 19.84], [4.81, 10.23, 20.85], [12.51, 12.58, 20.93], [8.67, 12.63, 20.95], [8.68, 10.26, 21.04], [6.73, 15.74, 21.97], [10.6, 15.74, 22.0], [6.73, 13.39, 22.04], [10.6, 13.39, 22.06], [8.65, 16.52, 23.08], [12.52, 16.53, 23.1], [4.79, 9.45, 23.12], [8.68, 9.46, 23.24], [6.72, 10.25, 24.24], [6.73, 12.6, 24.26], [10.59, 12.61, 24.28], [10.61, 10.26, 24.35], [8.65, 15.73, 25.29], [12.53, 15.74, 25.3], [8.65, 13.36, 25.4], [12.52, 13.37, 25.41], [10.58, 16.55, 26.32], [14.44, 16.59, 26.36], [6.72, 9.46, 26.45], [10.6, 9.49, 26.61], [8.63, 12.56, 27.64], [12.54, 12.56, 27.65], [8.59, 10.2, 27.7], [4.88, 10.2, 27.73], [10.59, 15.66, 28.44], [6.74, 15.85, 28.55], [10.59, 13.34, 28.66], [6.74, 13.49, 28.68], [12.44, 16.42, 29.67], [8.74, 16.43, 29.67], [11.82, 18.71, 29.87], [9.36, 18.71, 29.88], [4.91, 9.44, 13.97]], "top_of_the_easiest_route_A": [[4.71, 0.81, 0.08], [1.07, 0.82, 0.08], [6.74, 2.03, 0.44], [2.89, 2.27, 0.5], [4.88, 6.32, 1.68], [8.6, 6.32, 1.68], [5.51, 8.61, 1.72], [7.97, 8.61, 1.73], [6.74, 3.99, 31.01], [2.89, 4.15, 31.02], [4.86, 5.39, 31.42], [8.62, 5.39, 31.42], [8.56, 10.24, 0.08], [4.92, 10.25, 0.08], [10.59, 11.46, 0.44], [6.74, 11.7, 0.5], [8.73, 15.75, 1.68], [12.44, 15.75, 1.68], [9.36, 18.04, 1.72], [11.82, 18.04, 1.73], [10.59, 13.42, 31.01], [6.74, 13.58, 31.02], [8.71, 14.82, 31.42], [12.47, 14.82, 31.42], [6.74, 2.99, 2.67], [2.89, 3.18, 2.69], [2.89, 5.58, 2.73], [6.74, 5.37, 2.77], [0.99, 2.33, 3.81], [4.79, 2.33, 3.82], [4.89, 9.41, 3.86], [8.58, 9.41, 3.88], [10.59, 8.63, 4.9], [2.89, 6.28, 4.97], [6.74, 6.22, 4.99], [6.73, 8.59, 5.07], [8.67, 3.12, 6.02], [4.81, 3.11, 6.04], [8.67, 5.47, 6.09], [4.81, 5.47, 6.09], [6.75, 2.34, 7.12], [2.88, 2.32, 7.13], [10.6, 9.41, 7.17], [6.73, 9.4, 7.26], [8.68, 8.61, 8.29], [8.67, 6.26, 8.31], [4.81, 6.24, 8.32], [4.8, 8.6, 8.35], [6.76, 3.13, 9.33], [2.87, 3.12, 9.33], [6.75, 5.5, 9.44], [2.88, 5.48, 9.43], [4.81, 2.32, 10.36], [0.97, 2.27, 10.42], [8.67, 9.4, 10.51], [4.83, 9.38, 10.58], [6.77, 6.28, 11.69], [2.87, 6.31, 11.66], [6.8, 8.65, 11.75], [10.52, 8.66, 11.78], [4.84, 3.14, 12.52], [8.67, 2.99, 12.6], [4.82, 5.49, 12.71], [8.66, 5.36, 12.74], [2.98, 2.4, 13.73], [6.71, 2.36, 13.76], [3.6, 0.1, 13.91], [6.06, -0.03, 13.81], [4.81, 5.44, 15.08], [8.66, 5.28, 15.08], [6.69, 4.02, 15.48], [2.94, 4.03, 15.48], [6.84, 8.62, 16.05], [10.48, 8.62, 16.04], [4.82, 7.4, 16.45], [8.66, 7.16, 16.45], [6.67, 3.16, 17.66], [2.95, 3.13, 17.64], [6.02, 0.89, 17.79], [3.57, 0.83, 17.7], [4.82, 6.45, 18.67], [8.66, 6.27, 18.65], [8.67, 3.87, 18.7], [4.81, 4.08, 18.75], [10.56, 7.11, 19.77], [6.77, 7.1, 19.8], [6.66, 0.03, 19.89], [2.96, 0.03, 19.86], [0.95, 0.8, 20.87], [8.66, 3.16, 20.94], [4.82, 3.22, 20.96], [4.81, 0.85, 21.07], [2.88, 6.32, 22.0], [6.75, 6.32, 22.01], [2.88, 3.97, 22.06], [6.75, 3.97, 22.07], [4.8, 7.1, 23.09], [8.68, 7.11, 23.1], [0.94, 0.03, 23.14], [4.82, 0.04, 23.26], [2.86, 0.83, 24.26], [2.88, 3.18, 24.27], [6.74, 3.19, 24.29], [6.76, 0.84, 24.36], [4.8, 6.31, 25.3], [8.68, 6.31, 25.3], [4.8, 3.94, 25.4], [8.67, 3.95, 25.41], [6.74, 7.12, 26.32], [10.59, 7.16, 26.37], [2.87, 0.03, 26.47], [6.75, 0.06, 26.62], [4.78, 3.13, 27.64], [8.7, 3.14, 27.65], [4.74, 0.77, 27.71], [1.03, 0.77, 27.74], [6.74, 6.24, 28.44], [2.89, 6.43, 28.55], [6.74, 3.92, 28.66], [2.89, 4.07, 28.68], [8.59, 7.0, 29.67], [4.89, 7.0, 29.67], [7.97, 9.28, 29.87], [5.51, 9.28, 29.88], [10.58, 12.42, 2.67], [6.74, 12.61, 2.69], [6.74, 15.01, 2.73], [10.58, 14.8, 2.77], [4.84, 11.76, 3.81], [8.64, 11.76, 3.82], [8.73, 18.84, 3.85], [12.43, 18.84, 3.88], [14.44, 18.06, 4.89], [6.74, 15.71, 4.98], [10.58, 15.65, 4.98], [10.56, 18.02, 5.06], [12.52, 12.55, 6.02], [8.66, 12.54, 6.04], [12.52, 14.9, 6.08], [8.65, 14.9, 6.1], [10.6, 11.77, 7.13], [6.73, 11.76, 7.13], [14.46, 18.84, 7.15], [10.55, 18.82, 7.24], [12.51, 18.03, 8.23], [12.52, 15.68, 8.3], [8.66, 15.68, 8.33], [8.64, 18.03, 8.38], [10.61, 12.55, 9.34], [6.73, 12.56, 9.34], [10.6, 14.92, 9.44], [6.73, 14.92, 9.45], [8.67, 11.74, 10.37], [4.82, 11.72, 10.4], [12.48, 18.84, 10.4], [8.65, 18.79, 10.65], [10.63, 15.72, 11.68], [6.71, 15.72, 11.7], [10.66, 18.08, 11.73], [14.36, 18.14, 11.58], [8.68, 12.63, 12.5], [12.53, 12.43, 12.6], [8.67, 14.95, 12.71], [12.54, 14.8, 12.73], [6.83, 11.86, 13.72], [10.53, 11.87, 13.73], [7.42, 9.57, 13.92], [9.89, 9.58, 13.93], [8.67, 14.87, 15.07], [12.53, 14.73, 15.08], [10.56, 13.48, 15.48], [6.79, 13.47, 15.48], [10.7, 18.05, 16.05], [14.34, 18.09, 16.28], [8.67, 16.83, 16.4], [12.52, 16.6, 16.5], [10.52, 12.55, 17.63], [6.81, 12.55, 17.64], [9.89, 10.25, 17.68], [7.44, 10.25, 17.69], [8.66, 15.87, 18.63], [12.5, 15.68, 18.68], [12.5, 13.29, 18.7], [8.67, 13.49, 18.73], [14.41, 16.54, 19.79], [10.6, 16.53, 19.8], [10.51, 9.46, 19.82], [6.82, 9.46, 19.85], [4.82, 10.24, 20.88], [12.51, 12.59, 20.94], [8.67, 12.64, 20.95], [8.68, 10.28, 21.04], [6.74, 15.75, 21.98], [10.59, 15.75, 22.01], [6.73, 13.4, 22.05], [10.6, 13.4, 22.06], [8.65, 16.52, 23.1], [12.52, 16.54, 23.1], [4.8, 9.46, 23.14], [8.68, 9.47, 23.24], [6.72, 10.26, 24.26], [6.73, 12.61, 24.27], [10.59, 12.62, 24.29], [10.61, 10.27, 24.36], [8.64, 15.74, 25.3], [12.52, 15.74, 25.3], [8.65, 13.37, 25.4], [12.52, 13.38, 25.41], [10.58, 16.55, 26.32], [14.44, 16.59, 26.37], [6.72, 9.46, 26.46], [10.6, 9.49, 26.62], [8.63, 12.56, 27.64], [12.54, 12.56, 27.65], [8.59, 10.2, 27.71], [4.88, 10.2, 27.74], [10.58, 15.66, 28.45], [6.74, 15.86, 28.55], [10.58, 13.35, 28.66], [6.74, 13.5, 28.68], [12.44, 16.43, 29.67], [8.74, 16.43, 29.67], [11.82, 18.72, 29.87], [9.36, 18.72, 29.88], [6.6, -1.66, 14.11]]}, "notes_on_the_results": {"doubts": ["For F as an interstitial, at the boundary: in PBEsol, its lowest form has an electron or hole that is spread over the host, so the defect's own charge there isn't the cell's, and its energy depends on the cell's size.", "For F as an interstitial, in the perfect crystal: in r²SCAN, HSE06, DD-PBE0 and PBEsol, its lowest form has a filled level above the crystal's conduction edge, so the defect's own charge there may not be the cell's.", "For F as an interstitial, in the perfect crystal: in DD-PBE0, the program doubts its electronic state at its lowest form."]}, "run_times": ["search for forms and paths on the learned potential PET-MAD, 2 runs (225 atoms): 49 to 8,852 s each on 16 vCPUs (AMD EPYC 9755, Intel Xeon).", "r²SCAN relaxations of forms, paths and saddles in the DFT code, 34 runs (225 atoms): 31 to 677 s each on one H100.", "search for forms and paths on the learned potential PET-MAD, 28 runs (217 to 225 atoms): 3 to 2,525 s each on 8 vCPUs (AMD EPYC, AMD EPYC 9755, Intel Xeon).", "force constants on the learned potential PET-MAD, from which DFT's optimiser starts, 13 runs (225 atoms): 48 to 170 s each on 8 vCPUs (AMD EPYC, AMD EPYC 9755, Intel Xeon).", "r²SCAN single point, with a search for lower electronic states, in the DFT code, 21 runs (225 atoms): 30 to 69 s each on one H100.", "HSE06 stresses of the perfect crystal, for its lattice, in the DFT code (2 atoms): 7 s on 16 vCPUs (AMD EPYC).", "HSE06 single point, with a search for lower electronic states, in the DFT code, 8 runs (217 to 225 atoms): 50 to 77 s each on one H100.", "r²SCAN electronic permittivity of the perfect crystal (2 atoms): 3 s on 16 vCPUs (AMD EPYC).", "DD-PBE0 stresses of the perfect crystal, for its lattice, in the DFT code (2 atoms): 12 s on 16 vCPUs (AMD EPYC).", "DD-PBE0 single point, with a search for lower electronic states, in the DFT code, 8 runs (217 to 225 atoms): 59 to 83 s each on one H100.", "PBEsol stresses of the perfect crystal, for its lattice, in the DFT code (2 atoms): 3 s on 16 vCPUs (AMD EPYC).", "PBEsol single point, with a search for lower electronic states, in the DFT code, 7 runs (216 to 225 atoms): 14 to 32 s each on one H100.", "r²SCAN single point, with a search for lower electronic states, in the DFT code, 5 runs (217 to 224 atoms): 441 to 2,534 s each on 16 vCPUs (AMD EPYC 9755, Intel Xeon 6975P-C, Intel Xeon Platinum 8259CL).", "HSE06 single point, with a search for lower electronic states, in the DFT code (224 atoms): 2,286 s on 32 vCPUs (AMD EPYC 9755).", "DD-PBE0 single point, with a search for lower electronic states, in the DFT code (224 atoms): 2,691 s on 32 vCPUs (AMD EPYC 9755).", "PBEsol single point, with a search for lower electronic states, in the DFT code, 3 runs (217 to 224 atoms): 382 to 655 s each on 16 vCPUs (AMD EPYC 9755, Intel Xeon 6975P-C).", "r²SCAN band edges of the perfect crystal (2 atoms): 3 s on 16 vCPUs (AMD EPYC).", "HSE06 band edges of the perfect crystal (2 atoms): 4 s on 16 vCPUs (AMD EPYC).", "DD-PBE0 band edges of the perfect crystal (2 atoms): 6 s on 16 vCPUs (AMD EPYC).", "PBEsol band edges of the perfect crystal (2 atoms): 3 s on 16 vCPUs (AMD EPYC).", "r²SCAN relaxations of forms, paths and saddles in the DFT code, 5 runs (217 atoms): 297 to 2,431 s each on 16 vCPUs (AMD EPYC 9755, Intel Xeon 6975P-C, Intel Xeon Platinum 8488C).", "r²SCAN relaxations of forms, paths and saddles in the DFT code, in which at least one calculation stopped for want of memory, 3 runs: 773 to 3,488 s each on 16 vCPUs (AMD EPYC 9755, Intel Xeon Platinum 8375C, Intel Xeon Platinum 8488C).", "r²SCAN relaxations of forms, paths and saddles in the DFT code, 3 runs (217 atoms): 402 to 1,936 s each on 32 vCPUs (AMD EPYC 9755).", "r²SCAN single point, with a search for lower electronic states, in the DFT code, in which at least one calculation stopped for want of memory: 536 s on 16 vCPUs (Intel Xeon 6975P-C).", "r²SCAN single point, with a search for lower electronic states, in the DFT code (216 atoms): 373 s on 32 vCPUs (Intel Xeon 6975P-C).", "HSE06 single point, with a search for lower electronic states, in the DFT code (216 atoms): 42 s on one H200.", "DD-PBE0 single point, with a search for lower electronic states, in the DFT code (216 atoms): 54 s on one H200."]}